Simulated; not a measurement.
{"formula": "C6H16O4SSn", "space_group": "P-1", "property": "Seebeck coefficient against doping and temperature", "of": {"carriers": "holes"}, "method": {"name": "Boltzmann equation at a constant relaxation time, on r²SCAN's bands with spin–orbit coupling and without rVV10", "program": "The DFT code and BoltzTraP2 26.3.1", "known_error": "In our only tests with gaps over 1 eV in r²SCAN, on three oxides and TiCoSb, whose gaps reach 2.2 eV, it fell short of all 14 measured coefficients, typically by a third. Our checks add no k-points between the lines that a note describes, so a value can occasionally be off by several times what they show, above all where many bands cross near an edge, as in a supercell."}, "notes": ["Each mass is that of one parabolic band with as many holes and the same conductivity or Seebeck coefficient.", "The values without an axis are for grains of all orientations side by side. In so low a symmetry the axes are the conductivity's principal ones, which are found anew at each doping and temperature.", "While one sign of carrier conducts, the coefficient depends on how the relaxation time changes with energy, and not on its length. The second set of values has scattering in proportion to the density of states, which in doped crystals missed measurements by more, nearly always falling short, and sometimes had the wrong sign.", "The highest power factor is sought among the dopings of 10¹⁷ to 10²¹ per cm³ that give the coefficient the carriers' own sign, and leave the Fermi level within 0.5 eV of the gap.", "Doping only moves the Fermi level in the static crystal's bands, which is crude at 10²¹ per cm³. Phonon drag and polarons are left out, and whether the crystal can be so doped or so heated isn't calculated.", "The remaining notes are on the crystal's structure and ground state.", "The gap in r²SCAN+rVV10 is typically 20 to 30% too narrow, by our tests."], "caution": "Some of these results are doubtful; see the notes after them.", "values": {"net_doping_per_cm3": [1e+18, 1e+19, 1e+20, 1e+21], "seebeck_coefficient_microvolt_per_K": {"300 K": [670, 472, 277, 97], "600 K": [738, 539, 341, 146], "900 K": [769, 571, 372, 174]}, "seebeck_coefficient_with_scattering_by_density_of_states_microvolt_per_K": {"300 K": [608, 410, 217, 64], "600 K": [705, 507, 310, 128], "900 K": [754, 556, 358, 168]}, "seebeck_coefficient_by_axis_microvolt_per_K": {"best conducting": {"300 K": [685, 487, 293, 114], "600 K": [757, 559, 360, 165], "900 K": [786, 588, 389, 190]}, "second": {"300 K": [664, 466, 272, 98], "600 K": [728, 529, 331, 131], "900 K": [749, 551, 352, 148]}, "third": {"300 K": [646, 447, 249, 44], "600 K": [695, 496, 297, 94], "900 K": [735, 536, 338, 142]}}, "conductivity_over_relaxation_time_1e18_per_ohm_m_s": {"300 K": [0.005, 0.05, 0.48, 3.6], "600 K": [0.0031, 0.031, 0.31, 2.6], "900 K": [0.0023, 0.023, 0.23, 2.0]}, "conductivity_over_relaxation_time_by_axis_1e18_per_ohm_m_s": {"best conducting": {"300 K": [0.0072, 0.071, 0.7, 5.9], "600 K": [0.0052, 0.052, 0.51, 4.6], "900 K": [0.0041, 0.041, 0.41, 3.8]}, "second": {"300 K": [0.0041, 0.041, 0.39, 2.8], "600 K": [0.0024, 0.024, 0.24, 1.9], "900 K": [0.0017, 0.017, 0.16, 1.4]}, "third": {"300 K": [0.0037, 0.037, 0.35, 2.0], "600 K": [0.0017, 0.017, 0.17, 1.1], "900 K": [0.001, 0.01, 0.1, 0.78]}}, "fermi_level_below_the_valence_band_top_eV": {"300 K": [-0.14, -0.08, -0.02, 0.06], "600 K": [-0.35, -0.23, -0.11, 0.03], "900 K": [-0.57, -0.39, -0.21, -0.01]}, "conductivity_mass_in_electron_masses": {"300 K": [5.7, 5.7, 5.9, 7.9], "600 K": [9.0, 9.0, 9.2, 11], "900 K": [12, 12, 13, 14]}, "seebeck_mass_in_electron_masses": {"300 K": [3.9, 3.9, 3.9, 3.5], "600 K": [3.3, 3.3, 3.3, 2.9], "900 K": [2.8, 2.8, 2.8, 2.5]}, "highest_power_factor_over_relaxation_time_1e10_W_per_m_K2_s": {"300 K": 4.7, "600 K": 5.9, "900 K": 6.0}, "doping_at_that_power_factor_per_cm3": {"300 K": 4e+20, "600 K": 6e+20, "900 K": 8e+20}, "seebeck_coefficient_at_that_power_factor_microvolt_per_K": {"300 K": 175, "600 K": 191, "900 K": 197}, "gap_of_these_bands_eV": 5.2}, "structure": {"cell": {"a": 7.405, "b": 8.246, "c": 8.753, "alpha": 76.55, "beta": 89.25, "gamma": 88.69}, "sites": [["Sn", "2i", 0.0039, 0.2131, 0.4764], ["H", "2i", 0.0189, 0.8466, 0.8662], ["H", "2i", 0.025, 0.066, 0.8396], ["H", "2i", 0.2326, 0.4144, 0.0274], ["H", "2i", 0.2461, 0.7778, 0.3022], ["H", "2i", 0.25, 0.2232, 0.9664], ["H", "2i", 0.303, 0.6261, 0.4772], ["H", "2i", 0.2856, 0.1922, 0.2889], ["H", "2i", 0.2856, 0.3896, 0.3396], ["H", "2i", 0.3048, 0.9239, 0.9701], ["H", "2i", 0.342, 0.8417, 0.4658], ["H", "2i", 0.3588, 0.0537, 0.7831], ["H", "2i", 0.3458, 0.8343, 0.8077], ["H", "2i", 0.3636, 0.2073, 0.4777], ["H", "2i", 0.4506, 0.5445, 0.8142], ["H", "2i", 0.4633, 0.3585, 0.747], ["H", "2i", 0.4466, 0.6367, 0.0686], ["C", "2i", 0.0875, 0.9588, 0.8038], ["C", "2i", 0.2546, 0.7532, 0.4295], ["C", "2i", 0.262, 0.3584, 0.9281], ["C", "2i", 0.2681, 0.2563, 0.3841], ["C", "2i", 0.2866, 0.9424, 0.8434], ["C", "2i", 0.443, 0.4091, 0.8506], ["O", "2i", 0.062, 0.9795, 0.6384], ["O", "2i", 0.0916, 0.6104, 0.7552], ["O", "2i", 0.0866, 0.634, 0.1252], ["O", "2i", 0.122, 0.3603, 0.6559], ["S", "2i", 0.0805, 0.426, 0.7966]], "relaxed_in": "r²SCAN+rVV10", "starting_structure": "a measured one from the Crystallography Open Database"}, "ground_state": {"method": "r²SCAN+rVV10", "program": "dft", "energy_above_hull_meV_per_atom": 148, "magnetic_order": "none"}, "notes_on_the_results": {"notes": ["The holes are so heavy that they may hop rather than move in bands, which the calculation assumes.", "The bands have a gap of 5.20 eV, against a gap of 5.20 eV without spin–orbit coupling.", "Within 0.3 eV of their top, the valence bands have maxima at the zone-boundary point k = (0, 0.5, 0) (one valley), at a point near k = (−0.31, 0.54, 0.25) (2 valleys, 0.14 eV lower) and at the zone-boundary point k = (0.5, 0, 0) (one valley, 0.30 eV lower). Here k is in the reciprocal axes of the conventional cell. Valleys with a barrier of under 15 meV between them count as one. Where two bands cross, the interpolation can make the crossing look like a valley.", "The sums count the calculated bands' states within 1.2 eV of the band edges, with BoltzTraP2's limit on the Fermi function's argument (fd._FD_XMAX) set to 60. For the second set, our script finds the mean squared velocity at each energy in bins of 0.005 meV, on up to eight randomly shifted k-meshes.", "BoltzTraP2 interpolated the bands from 754 k-points that symmetry leaves distinct, and misses further points near the edges by about 1 meV. The crystal's lattice planes lie up to 8.5 Å apart, so each k-point near a band edge was put on a line of 16 across the zone, at right angles to those planes. As a check, the sums were repeated with lines of half as many, and with a Fourier series that is smoother from one line to the next, each time with other random shifts. That changes the given tables of Seebeck coefficients and conductivities by 1% or less, with a coefficient's size taken as at least 86 μV/K and at most 500."]}, "run_times": {"this_property": ["r²SCAN single point, 2 runs (56 atoms): 7 s (18 k-points) and 19 s (80 k-points) on 16 vCPUs (AMD EPYC).", "r²SCAN single point with band energies, 3 runs (56 atoms, 18 k-points): from 12 s (bands at 29 k-points) to 34 s (bands at 107 k-points) on 16 vCPUs (AMD EPYC), summing to 58 s.", "r²SCAN+SOC single point with band energies, 2 runs (56 atoms, 18 k-points): 62 s (bands at 42 k-points) and 1.8 min (bands at 116 k-points) on 16 vCPUs (Intel Xeon).", "r²SCAN+SOC single point with band energies, 3 runs (56 atoms, 18 k-points, bands at 214 k-points): 2.7 to 12 min each on 16 vCPUs (Intel Xeon), summing to 22 min.", "BoltzTraP2, band interpolation and Boltzmann transport, 3 runs (56 atoms, 12 bands): from 30 s (378 irreducible k-points) to 39 s (754 irreducible k-points) on 4 vCPUs (AMD EPYC), summing to 1.8 min.", "BoltzTraP2, band interpolation and search for valleys (56 atoms, 12 bands, 118 irreducible k-points): 2 s on 4 vCPUs (AMD EPYC).", "Together these used 7.2 vCPU-hours."]}}